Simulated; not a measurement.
{"step": "SiH4* → SiH3* + H*", "covered_by": "PF3*, 2 in the cell, or 1.7 a nm²", "face": "NiSi₂(111)", "about": "Part of a network of reactions for the thermal atomic layer deposition of NiSi2 on itself. The slab was cut from the crystal at rev-vdW-DF2's lattice (a = 5.437 Å), and is 10.9 Å thick, with its lowest 50% of atoms held and Si outermost. In rev-vdW-DF2 it had the lowest surface energy of 18 endings of 9 low-index faces that aren't polar, each in its smallest cell, at chemical potentials midway between those of the film's equilibria with its two neighbouring solids. In rev-vdW-DF2's tests of this slab with Cl, CO and an adatom, a finer k-mesh than the energies' moved an energy of adsorption by up to 0.02 eV (2.5%), a wider cell (where the site was the same) by 0.009 eV (1.1%), and more held layers by 0.01 eV (1.2%), where the percentages are of those energies' mean size.", "method": "Plane-wave PAW DFT in our DFT code. rev-vdW-DF2 made the structures and vibrations, from starts that learned potentials proposed, and r²SCAN+rVV10, optB88-vdW and RPBE are single points on those structures. optB88-vdW is close kin to rev-vdW-DF2, so their agreement shows little. RPBE has no dispersion, so it binds large fragments too weakly, to the slab and to each other. A star marks what is adsorbed. Energies are electronic, with no zero-point energy unless they say so. PET-MAD ran with D3 dispersion. The slab is Ni36Si72, with its lowest 54 atoms held, in a cell of 1.15 nm² by 30 Å, with a dipole correction. Its k-mesh is 2×2 shifted for structures and 3×3 shifted for energies, which are extrapolated from a Gaussian smearing of 0.2 eV. Each energy had a search for lower electronic states. rev-vdW-DF2's also tested for a magnet, and the other methods have spin only where it found one. In a bond or a structure the slab's atoms are marked (s) and the layer's (l), and z is from the slab's highest atom under the layer alone. Atoms count as bonded within 1.22 times the sum of their covalent radii plus 0.1 Å, and hollows of different stacking aren't told apart. Wavenumbers are with the slab held still, so by the reduced mass the stretch of a bond to one of its atoms is too low, by up to about half where that atom is much the lighter. The layer is held still too, so the stretch of a heavy atom's bond to one of its light atoms can be several times too low. The layer's copies are spectators, and whatever the equation names is added to them. Every structure has that same count, which stay whole on the slab but are arranged anew, and its energy is taken against the layer alone, as its own search arranged it, which needn't be the lowest way. What is added can squeeze the spectators into the rest of a small cell, which can cost more than on a wide face at this coverage. Only a metal atom that is added, bare or in a complex, may bond to spectators, and not if one of its ligands is their like. Any other bond to one counts as another species, and so as another step. Whether such a layer would form, or last at a process's temperature, isn't tested here. Each reactant and product is at its lowest found, in a cell of its own with the whole layer. But SiH4* was sought by landing the free molecule, so a lower form may lie behind a barrier. A path may pass through such a form, and the values still count from the given one.", "the_layer_alone_in_rev-vdW-DF2": {"copies_by_their_bonds": {"P to 1 Si": 2}}, "search": "The learned potential PET-MAD began 18 scans and 40 guesses with the bonds half made, tried tops in 96 further arrangements of the spectators, and refined the lowest. DFT tried 2 of its lowest paths, and a lower one may exist. Moves between sites, of the spectators too, are taken to be faster than the step.", "known_errors": ["Against 15 barriers of small molecules on Ru, Rh, Ir and NiAl, derived from measurements (three are those of functionals that match molecular beams, one of them RPBE), the mean absolute error was 0.41 eV (46% of the mean size) in rev-vdW-DF2, 0.50 (55%) in r²SCAN+rVV10, 0.35 (39%) in optB88-vdW and 0.16 (18%) in RPBE. On average rev-vdW-DF2 put the 7 from the gas 0.56 eV (77%) too low, the 5 splittings on the surface 0.29 eV (31%) too low and the 3 recombinations 0.28 eV (22%) too high. In rev-vdW-DF2, 29 differences between them of over 0.2 eV (0.87 on average) were 58% off, and 86% had the right sign. So rev-vdW-DF2 missed our pass mark (0.2 eV and 25%, with differences under 50% off and 85% right in sign). RPBE met it. Trends between faces are barely tested. No measured case had a halogen, a precursor or a large ligand, or was on Mo or a silicide.", "That check is of clean faces. Among spectators only two values were checked, water's binding among O on Ru and CO's barrier to burning among O on Rh (with 0.44 of a layer, against the measured 0.5), and the mean absolute error was 0.18 eV (20% of the mean size) in rev-vdW-DF2, 0.33 (37%) in r²SCAN+rVV10, 0.18 (21%) in optB88-vdW and 0.27 (30%) in RPBE. These are too few for a pass.", "A lower arrangement may exist. A fragment that is no step's reactant has seldom had such a start.", "Of 161 random states and tops on covered faces, a search twice as long from another seed found one lower by over 0.1 eV for 29 (18%), by 1.12 eV at most, and only a higher one for 25. It found one for 1 of the 2 that had none.", "In 14 random cases with no spin in the narrower cells, VASP's r²SCAN+rVV10 gave the saddles' heights over their two ends within 0.008 eV of this program's on average (1.0% of their mean size), and 0.04 eV at worst."], "outcome": "The top is a saddle that was converged on DFT's forces, with a negative curvature along its mode. DFT relaxations from its two sides gave the structures before and after it. Those could stop at 0.05 eV/Å, so either may be a shelf and no true minimum.", "top_above_the_reactants_eV": {"covered": {"rev-vdW-DF2": 0.73, "r²SCAN+rVV10": 0.68, "optB88-vdW": 0.81, "RPBE": 0.87, "range": "0.19 eV, 25% of their mean size (0.13 eV without RPBE)"}, "clean": {"rev-vdW-DF2": 0.81, "r²SCAN+rVV10": 0.76, "optB88-vdW": 0.89, "RPBE": 0.96}}, "top_above_the_free_molecule_eV": {"covered": {"rev-vdW-DF2": 0.49, "r²SCAN+rVV10": 0.45, "optB88-vdW": 0.5, "RPBE": 0.97, "range": "0.52 eV, 86% of their mean size (0.05 eV without RPBE)", "signs": "agree"}, "clean": {"rev-vdW-DF2": 0.61, "r²SCAN+rVV10": 0.56, "optB88-vdW": 0.63, "RPBE": 1.05}}, "top_above_the_products_eV": {"covered": {"rev-vdW-DF2": 1.53, "r²SCAN+rVV10": 1.69, "optB88-vdW": 1.59, "RPBE": 1.58, "range": "0.16 eV, 10% of their mean size (0.16 eV without RPBE)"}, "clean": {"rev-vdW-DF2": 1.54, "r²SCAN+rVV10": 1.73, "optB88-vdW": 1.6, "RPBE": 1.56}}, "reaction_energy_eV": {"covered": {"rev-vdW-DF2": -0.8, "r²SCAN+rVV10": -1.01, "optB88-vdW": -0.78, "RPBE": -0.71, "range": "0.30 eV, 36% of their mean size (0.23 eV without RPBE)", "signs": "agree"}, "clean": {"rev-vdW-DF2": -0.73, "r²SCAN+rVV10": -0.96, "optB88-vdW": -0.71, "RPBE": -0.6}}, "rise_of_the_top_from_the_clean_face_eV": {"rev-vdW-DF2": -0.11, "r²SCAN+rVV10": -0.11, "optB88-vdW": -0.13, "RPBE": -0.08, "range": "0.05 eV, 47% of their mean size (0.02 eV without RPBE)", "signs": "agree"}, "rates": {"about": "By transition-state theory, at kT/h over the highest in free energy of the top and the two sides, with no tunnelling, diffusion or count of equivalent paths. Where two fragments meet, a constant is per site, and is to be multiplied by both coverages. The adsorbate's atoms vibrate harmonically on a rigid slab, with imaginary modes and those under 50 cm⁻¹ raised to that, which understates the entropy of what is loosely bound. They leave out the layer's own vibrations and the entropy of its arrangements.", "°C": [200, 300, 400], "forward": {"rev-vdW-DF2_zero_point_change_to_the_top_eV": -0.06, "rev-vdW-DF2_prefactor_over_the_top_at_300_°C_per_s": "2.8e+11", "log10_rate_constant_per_s": {"rev-vdW-DF2": [4.4, 5.6, 6.5], "r²SCAN+rVV10": [4.9, 6.1, 6.9], "optB88-vdW": [3.6, 4.9, 5.9], "RPBE": [2.9, 4.4, 5.4], "range": [2.0, 1.7, 1.5], "range_without_RPBE": [1.3, 1.2, 1.0]}}, "backward": {"rev-vdW-DF2_zero_point_change_to_the_top_eV": -0.06, "rev-vdW-DF2_prefactor_over_the_top_at_300_°C_per_s": "7.5e+12", "log10_rate_constant_per_s": {"rev-vdW-DF2": [-2.9, -0.1, 1.9], "r²SCAN+rVV10": [-4.6, -1.5, 0.7], "optB88-vdW": [-3.5, -0.6, 1.4], "RPBE": [-3.4, -0.6, 1.5], "range": [1.7, 1.4, 1.2], "range_without_RPBE": [1.7, 1.4, 1.2]}}, "from_the_gas": {"about": "Of an ideal gas that is trapped at every collision, and then either leaves or takes this step, on 15 sites a nm². It assumes a free way to where the path begins, which may be a ready hole in the layer, so the real chance may be orders of magnitude lower.", "collisions_per_site_and_s_at_10_Pa": [14000.0, 13000.0, 12000.0], "log10_chance_per_collision_if_the_way_in_is_free": {"rev-vdW-DF2": [-7.0, -6.0, -5.3], "r²SCAN+rVV10": [-6.6, -5.7, -5.0], "optB88-vdW": [-7.1, -6.1, -5.4], "RPBE": [-12.1, -10.3, -8.9], "range": [5.5, 4.6, 3.9], "range_without_RPBE": [0.5, 0.4, 0.4]}}}, "in_rev-vdW-DF2": {"apart": {"SiH4*": "it lies clear of the slab", "H*": "H to 1 Si", "SiH3*": "Si to 1 Si"}, "along_the_path": {"before": {"eV_against_the_top_on_the_structures_mesh": -0.74, "parting_Si1–H2_Å": 1.49, "bonded": "it lies clear of the slab"}, "top": {"eV_against_the_top_on_the_structures_mesh": 0.0, "parting_Si1–H2_Å": 1.75, "bonded": "Si to 1 Si; H to 1 Si"}, "after": {"eV_against_the_top_on_the_structures_mesh": -0.81, "parting_Si1–H2_Å": 2.7, "bonded": "Si to 1 Si; H to 1 Ni and 1 Si"}}, "at_the_top": {"bonds_to_the_slab_Å": {"Si1–Si(s)": [2.54], "H2–Si(s)": [1.66]}, "own_bonds_Å": {"Si1–H2": 1.75, "Si1–H3": 1.49, "Si1–H4": 1.5, "Si1–H5": 1.49}, "bader_charge_e": -0.23, "bader_charges_e": {"Si1": 2.34, "H2": -0.68, "H3": -0.64, "H4": -0.62, "H5": -0.64}, "work_function_eV": {"the_layer_alone": 4.33, "with_it": 4.17}, "wavenumbers_cm-1": "552i 35 40 178 298 363 629 667 792 873 905 1411 2107 2144 2161", "to_the_nearest_spectators_Å": ["H4–P(l) 4.67", "Si1–F(l) 5.17"], "structure_Å": "Si1 0.00 0.00 2.40; H2 1.13 0.63 1.22; H3 1.06 -0.80 3.09; H4 -1.28 -0.77 2.37; H5 -0.21 1.33 3.04; Si(s) 0.29 0.14 -0.12; P(l) -5.30 -3.14 2.22; F(l) 0.15 -5.14 2.97"}}, "notes": ["In RPBE the reactant lies above the free molecule at this structure, so barriers and rates from that state mean little there."], "doubts": ["Some of these results are doubtful; see the notes after them."], "notes_on_the_results": {"doubts": ["In rev-vdW-DF2 2 of 5 starts of H* didn't stay as they were. The lowest of those bonded to a spectator, or changed or pushed off one, 0.22 eV below the given state, which may be short-lived.", "In rev-vdW-DF2 2 of 4 starts of SiH3* didn't stay as they were. The lowest of those bonded to a spectator, or changed or pushed off one, 0.38 eV below the given state, which may be short-lived."]}, "run_times": ["a search for a fragment's layers with the learned potential PET-MAD (144 atoms): 3,262 s on 16 vCPUs (AMD EPYC).", "anneals by molecular dynamics, and relaxations with a learned potential, and not DFT (116 atoms): 118 s on one shared H100.", "relaxations with a learned potential, and not DFT (116 atoms): 2 s on one shared H100.", "rev-vdW-DF2 relaxation of a slab in our DFT code, 4 runs (116 atoms): 98 to 170 s each on 16 vCPUs (AMD EPYC).", "rev-vdW-DF2 single point on a slab in our DFT code, with a search for lower electronic states, 4 runs (116 to 121 atoms): 29 to 492 s each on 16 vCPUs (AMD EPYC, Intel Xeon).", "a search for a fragment's poses with the learned potential PET-MAD (113 atoms): 165 s on 16 vCPUs (AMD EPYC).", "a search for a step's saddles with the learned potential PET-MAD, 2 runs (113 to 121 atoms): 3,031 to 3,083 s each on 16 vCPUs (AMD EPYC).", "a search for a fragment's poses among spectators with the learned potential PET-MAD (121 atoms): 422 s on 16 vCPUs (AMD EPYC).", "rev-vdW-DF2 search for a saddle and its ends in our DFT code, with the learned potential PET-MAD choosing the steps (121 atoms): 1,726 s on 16 vCPUs (Intel Xeon).", "r²SCAN+rVV10 single point on a slab in our DFT code, with a search for lower electronic states, 2 runs (116 to 121 atoms): 179 to 445 s each on 16 vCPUs (AMD EPYC, Intel Xeon).", "optB88-vdW single point on a slab in our DFT code, with a search for lower electronic states, 2 runs (116 to 121 atoms): 101 to 109 s each on 16 vCPUs (Intel Xeon).", "RPBE single point on a slab in our DFT code, with a search for lower electronic states, 2 runs (116 to 121 atoms): 69 to 116 s each on 16 vCPUs (Intel Xeon).", "rev-vdW-DF2 force constants of an adsorbate by finite differences in our DFT code (121 atoms): 1,505 s on 16 vCPUs (Intel Xeon)."]}